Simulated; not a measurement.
{"formula": "CsCrP2Se7", "space_group": "C2", "property": "band gap and magnetic moments under pressure", "method": {"name": "r²SCAN+rVV10, from cells of slightly less and more volume with the shape and atoms relaxed, at 0 K", "program": "dft", "known_error": "In our tests of r²SCAN on nine mostly stiff crystals without moments, the gap's dE/d ln V was on average 1.0 eV from the measured one and its dE/dP 7 meV per GPa, though a soft crystal's error per GPa can be many times that, and those tests say nothing of a magnet's slopes."}, "notes": ["The remaining notes are on the crystal's structure and ground state.", "Without a U, the gap in r²SCAN+rVV10 of a compound with moments on an open d shell can be several times too narrow.", "r²SCAN+rVV10 can choose the wrong magnetic order, or give one to a crystal that really has none."], "caution": "Some of these results are doubtful; see the notes after them.", "values": {"gap_slope_with_pressure_meV_per_GPa": -25.6, "gap_slope_with_log_volume_eV": 0.43, "least_direct_gap_slope_with_log_volume_eV": 0.43, "log_moment_slope_with_log_volume": 0.08, "hydrostatic_bulk_modulus_GPa": 17.0}, "structure": {"cell": {"a": 9.108, "b": 10.057, "c": 6.92, "beta": 97.65}, "sites": [["Cs", "2a", 0, 0, 0], ["Cr", "2b", 0, 0.5835, 0.5], ["P", "4c", 0.2005, 0.2339, 0.5754], ["Se", "2b", 0, 0.0952, 0.5], ["Se", "4c", 0.1405, 0.4121, 0.7255], ["Se", "4c", 0.1551, 0.6077, 0.2233], ["Se", "4c", 0.1791, 0.7545, 0.6759]], "relaxed_in": "r²SCAN+rVV10", "starting_structure": "a calculated one from the Open Quantum Materials Database"}, "ground_state": {"method": "r²SCAN+rVV10", "program": "dft", "energy_above_hull_meV_per_atom": 0, "band_gap_eV": 1.73, "magnetic_order": "antiferromagnetic"}, "notes_on_the_results": {"notes": ["With 2% less and more volume (steps of 0.02 in ln V), and the shape and atoms relaxed, in the same magnetic order, the pressure changes by +0.37 and −0.31 GPa, which is a bulk modulus of 17.0 GPa. Each 1% of volume changes a by 0.11%, b by 0.26% and c by 0.62%, and the angles too.", "The r²SCAN+rVV10 gap changes by −9 meV when squeezed and by +9 meV when stretched, so dE/d ln V is 0.43 eV and dE/dP is −25.6 meV per GPa.", "The gap stays direct, so the least direct gap has nearly the same slope.", "The integral of the spin density's size, which is 0.34 μB per atom, changes by −0.17% when squeezed and by +0.16% when stretched, so d ln m/d ln V is 0.08.", "Its elastic constants didn't settle whether the structure is mechanically stable, and these results are for it with its symmetry kept.", "A slope of under 1 eV in the volume is within the method's error, so even its sign is unsure."]}, "run_times": {"this_property": ["r²SCAN+rVV10 relaxation in a fixed cell, 7 runs (22 atoms, 60 k-points, spin-polarised): from 44 s (3 steps) to 2.8 min (5 steps) on 16 vCPUs, summing to 10 min.", "r²SCAN+rVV10 single point with band energies, 3 runs (22 atoms, 60 k-points, spin-polarised): from 31 s (bands at 40 k-points) to 40 s (bands at 36 k-points) on 16 vCPUs (AMD EPYC), summing to 1.8 min.", "Together these used 3.3 vCPU-hours."]}}